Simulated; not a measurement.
{"formula": "SrCu2Ga3", "space_group": "Cmcm", "property": "Bader charges", "method": {"name": "r²SCAN, with Bader's analysis of the density", "program": "our DFT code", "known_error": "In our tests on over 100 crystals, our DFT code's and VASP's mean charges of an element differed by 0.01 e in the median, and by about 0.3 e at most, in perchlorates, where our DFT code's match a calculation with all the electrons."}, "notes": ["Sites are numbered by element in the order of the structure's list, and are given only where an element's atoms differ by 0.05 e or more.", "A Bader charge is not an oxidation state: in a salt it's usually smaller, and in an alloy it also counts how the atoms share the space.", "Our own script averages the atoms' charges, and gives any maximum of the density on a bond between two like atoms of a non-metal or metalloid to those atoms.", "Electrons between the atoms, as in an electride, count as an atom's unless the density has a maximum there."], "values": {"mean_charges_e": {"Sr": 1.33, "Cu": -0.3, "Ga": -0.24}, "charges_of_unlike_sites_e": {"Ga1": -0.2, "Ga2": -0.27}, "mean_basin_volumes_Å3": {"Sr": 19.5, "Cu": 15.2, "Ga": 19.1}}, "structure": {"cell": {"a": 10.346, "b": 8.117, "c": 5.102}, "sites": [["Sr", "4c", 0, 0.1667, 0.25], ["Cu", "8e", 0.2928, 0, 0], ["Ga", "4c", 0, 0.5727, 0.25], ["Ga", "8g", 0.1923, 0.7751, 0.25]], "relaxed_in": "r²SCAN", "starting_structure": "a calculated one from the Open Quantum Materials Database"}, "ground_state": {"method": "r²SCAN", "program": "our DFT code", "energy_above_hull_meV_per_atom": 0, "magnetic_order": "none"}, "run_times": {"this_property": ["Our DFT code, r²SCAN single point with Bader charges (12 atoms, 432 k-points): 13 s on 16 vCPUs (AMD EPYC)."]}}